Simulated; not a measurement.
{"title": "Electromigration barriers: the Zr adatom on reconstructed ZrSi2(130)", "crystal": {"formula": "ZrSi2", "structure": "C49", "space group": "Cmcm (63)", "r²SCAN conventional cell's edges in Å, and its angles": [3.688, 14.866, 3.666, 90.0, 90.0, 90.0]}, "face": "A bare cut that is reconstructed in two of its own cells, with periods of 10.0 and 7.3 Å, at 68° and 0° to [001]. That is the lowest such form that was found, 0.04 J/m² under the relaxed ideal cut in r²SCAN, without spin. The learned potentials PET-MAD and PET-OMat, and our earlier runs of defects on this face, proposed such forms, and DFT relaxed the likely ones. A wider reconstruction, or another cut or composition, may be lower still. It has Si outermost. The face was chosen before that search, among relaxed ideal cuts. Of this plane's 4 cuts this was the lowest in r²SCAN, at the exact composition. Those cuts are all between whole layers. A face with only part of its top layer wasn't among them, and can be lower.", "method": "Plane-wave PAW DFT, in a periodic slab of 190 atoms, 8.5 Å thick, with its lowest layers held, about 15 Å of vacuum and a dipole correction, at the perfect crystal's lattice at 0 K, with no spin–orbit coupling or zero-point energy. The learned potential PET-MAD proposed the starting structures, and gives none of the values. Structures and vibrations are r²SCAN's, without spin, with 0.25 eV of Gaussian smearing and k-points about 0.17 Å⁻¹ apart. Energies are single points on an interpolated mesh that is twice as fine, extrapolated from 0.15 eV of smearing to none, each with a search for lower electronic and magnetic states at 0.34 Å⁻¹. PBEsol and RPBE take those structures, scaled to their own volumes of the crystal. The smooth cutoff's middle is 360 eV in r²SCAN and 360 eV in the others. In our usual cell, of 114 sites, the defect came too near its own image, so the whole search was repeated in this wider one. The runs below include every cell's, and our tests of size began from the usual cells. The chemical potentials come from a bulk cell of 96 sites. The vibrations of form 2, the saddle of hop 10, the saddle of hop 11 and the saddle of hop 12 were run separately, in 136 minutes on an H100, and aren't among its listed runs.", "lab_check": "This method missed its lab check. The main method differed from 11 measured barriers of a metal's own adatom, on faces of Al, Cu, Ir, Rh and W, by 22% on average (9 too high), and gave no value for 1 more. Our limit for passing is 20%. Vacancies, formation energies and compounds' faces are unchecked.", "our_tests": "In r²SCAN, on pure metals, larger slabs moved 47 defects' easiest barriers on average by 5% of their mean size (0.29 eV at most, and 8 by over 10%), their formation energies by 10% (0.22 eV, and 22), and 39 activation energies by 4% (0.28 eV, and 7). Denser k-points moved barriers and activation energies by under 1% on average, and δD's prefactor by up to twofold. Compounds' faces weren't tested so. A search can miss a lower form or route. ", "about": "As this defect travels it carries 1 Zr atom with it. A migration barrier is the highest saddle of the lowest route found on which the defect advances without end, over the lowest form that has the same atoms, which needn't lie on that route. How much it carries depends on its number too, so the activation energy adds its formation energy, with atoms taken from or given to the bulk. That is an effective energy at 300 °C, with the chemical potentials that the bulk's single defects set at the exact composition. δD is its number per area in equilibrium, with its vibrations' entropy, times its diffusion coefficient and an atom's volume, on a terrace with no steps or thermal expansion. Neither δD nor the activation energy is given where it forms for under 0.15 eV in this slab, since a face with so cheap a defect wouldn't stay in this form. Rates are from classical harmonic transition-state theory, with the forms in equilibrium with each other, and are poor for barriers under about 0.15 eV. All methods use r²SCAN's vibrations of all the free atoms, in which any mode under 1.0 THz counts as that, but for a saddle's unstable one. Diffusion is that of a walk on the listed hops. A hop with no prefactor of its own takes that of r²SCAN's limiting one, and a form with no vibrations of its own takes the entropy of r²SCAN's lowest. The walk's count of parallel paths can be threefold off. The temperatures stand for a working chip, an accelerated test and the hottest step in making its wiring, at zero pressure. The current's force isn't calculated here. Lengths are in Å, volumes in Å³, charges in e and moments in μB. Bader charges are rough, and are left out where the program found their basins unstable. In r²SCAN the Zr adatom on (130) rests at 0 K as Si vacancy, Si adatom and Zr adatom, which is 0.22 eV lower, and its barrier counts from there.", "search": {"about": "The potential tried the extra atom's hops, alone and in exchange with a neighbour. The defect could have at most two further misplaced atoms or empty sites, within about 5 Å, and no deeper than 1.6 Å, not counting any rise of the reconstruction. That width left out its displaced neighbours. It sought no saddle over 7 eV. r²SCAN screened the likely hops by single points, and refined the lowest routes by climbing-image elastic bands.", "on the potential": {"forms": 64, "elastic bands": 1848}, "in r²SCAN": {"single points": 66, "relaxations": 20, "elastic bands": 25}}, "effective formation energy of its lowest form, eV": {"r²SCAN": 2.0, "PBEsol": 1.86, "RPBE": 1.75, "spread": "0.25 eV, or 14% of their mean size"}, "supercell": [[18.332, -9.2654, 0.0], [0.0, 18.5308, 0.0], [0.0, 0.0, 24.0]], "top layers of the clean face, in r²SCAN": {"Si": {"mean Bader charge": -0.45}, "Zr": {"mean Bader charge": 1.44}}, "forms, with energies over each method's lowest": [{"form": 1, "energy, eV": {"r²SCAN": 0.0, "PBEsol": 0.0, "RPBE": 0.0}, "in r²SCAN": {"parts": [{"part": "Si vacancy", "site's depth under the top": 0.0, "neighbours": {"Si": "1 at 1.89, 1 at 2.45, 1 at 3.01", "Zr": "2 at 3.01"}, "neighbours in the perfect cell": {"Si": "1 at 2.36, 2 at 2.43", "Zr": "2 at 3.01"}, "neighbours' mean Bader charges": {"Si": -0.51, "Zr": 1.49}}, {"part": "Si adatom", "height over the top": 0.83, "straight beneath": "Si, 8.1 down", "neighbours": {"Si": "1 at 2.37, 1 at 2.41", "Zr": "1 at 2.69, 1 at 2.83"}, "Bader charge": -0.41}, {"part": "Zr adatom", "height over the top": 0.51, "straight beneath": "no atom", "neighbours": {"Si": "1 at 2.63, 1 at 2.67, 1 at 2.69, 1 at 2.71, 1 at 2.74", "Zr": "1 at 3.04"}, "Bader charge": 1.28}], "dumbbell": "Si and Zr share Si's site, 2.69 Å apart. Zr and Si share Si's site, 2.69 Å apart.", "the parts' distances from each other": [4.75, 4.63, 2.69], "other atoms far off any site, with that distance": [["Si", 1.61], ["Si", 0.72]], "structure": {"elements, in order": "Si60Zr30Si70Zr31", "positions": [[15.5822, 7.8462, 6.5], [0.9166, 17.1116, 6.5], [15.5822, 4.3774, 6.7831], [0.9166, 13.6428, 6.7831], [17.4154, 3.1448, 7.7004], [2.7498, 12.4102, 7.7004], [17.4154, 8.9414, 7.9835], [2.7498, -0.324, 7.9835], [15.5822, 0.7825, 9.4584], [0.9166, 10.0479, 9.4584], [15.5822, 6.5791, 9.7415], [0.9166, 15.8445, 9.7415], [8.2494, 7.8462, 6.5], [11.9158, 7.8462, 6.5], [8.2494, 4.3774, 6.7831], [11.9158, 4.3774, 6.7831], [10.0826, 3.1448, 7.7004], [13.749, 3.1448, 7.7004], [10.0826, 8.9414, 7.9835], [13.749, 8.9414, 7.9835], [8.2494, 0.7825, 9.4584], [11.9158, 0.7825, 9.4584], [8.2494, 6.5791, 9.7415], [11.9158, 6.5791, 9.7415], [0.9166, 7.8462, 6.5], [4.583, 7.8462, 6.5], [0.9166, 4.3774, 6.7831], [4.583, 4.3774, 6.7831], [2.7498, 3.1448, 7.7004], [6.4162, 3.1448, 7.7004], [2.7498, 8.9414, 7.9835], [6.4162, 8.9414, 7.9835], [0.9166, 0.7825, 9.4584], [4.583, 0.7825, 9.4584], [0.9166, 6.5791, 9.7415], [4.583, 6.5791, 9.7415], [11.9158, -1.4192, 6.5], [15.5822, -1.4192, 6.5], [11.9158, -4.888, 6.7831], [15.5822, -4.888, 6.7831], [13.749, -6.1206, 7.7004], [17.4154, -6.1206, 7.7004], [13.749, -0.324, 7.9835], [17.4154, -0.324, 7.9835], [11.9158, 10.0479, 9.4584], [15.5822, 10.0479, 9.4584], [11.9158, -2.6863, 9.7415], [15.5822, -2.6863, 9.7415], [4.583, -1.4192, 6.5], [8.2494, -1.4192, 6.5], [4.583, 13.6428, 6.7831], [8.2494, 13.6428, 6.7831], [6.4162, 12.4102, 7.7004], [10.0826, 12.4102, 7.7004], [6.4162, -0.324, 7.9835], [10.0826, -0.324, 7.9835], [4.583, 10.0479, 9.4584], [8.2494, 10.0479, 9.4584], [4.583, 15.8445, 9.7415], [8.2494, -2.6863, 9.7415], [15.5822, 1.3972, 6.7025], [0.9166, 10.6626, 6.7025], [17.4154, 6.125, 7.781], [2.7498, 15.3904, 7.781], [15.5822, 3.5989, 9.6609], [0.9166, 12.8643, 9.6609], [8.2494, 1.3972, 6.7025], [11.9158, 1.3972, 6.7025], [10.0826, 6.125, 7.781], [13.749, 6.125, 7.781], [8.2494, 3.5989, 9.6609], [11.9158, 3.5989, 9.6609], [0.9166, 1.3972, 6.7025], [4.583, 1.3972, 6.7025], [2.7498, 6.125, 7.781], [6.4162, 6.125, 7.781], [0.9166, 3.5989, 9.6609], [4.583, 3.5989, 9.6609], [11.9158, 10.6626, 6.7025], [15.5822, -7.8682, 6.7025], [13.749, -3.1404, 7.781], [17.4154, -3.1404, 7.781], [11.9158, -5.6665, 9.6609], [15.5822, -5.6665, 9.6609], [4.583, 10.6626, 6.7025], [8.2494, 10.6626, 6.7025], [6.4162, -3.1404, 7.781], [10.0826, -3.1404, 7.781], [4.583, 12.8643, 9.6609], [8.2494, 12.8643, 9.6609], [17.4293, 5.3675, 10.6577], [2.7538, 14.6232, 10.6601], [17.4274, 1.8348, 10.9258], [2.7526, 11.0922, 10.9302], [15.6243, 2.9088, 12.2631], [0.9569, 12.1742, 12.4016], [15.5688, 8.7385, 12.8432], [0.9123, 17.9908, 12.881], [17.3994, 7.679, 13.9434], [2.7653, 16.9257, 13.8485], [2.6592, 13.3153, 13.7716], [15.12, 3.4834, 14.538], [-0.8093, 13.27, 13.7053], [10.0892, 5.3637, 10.6589], [13.7381, 5.3494, 10.7036], [10.088, 1.8377, 10.9207], [13.7504, 1.8572, 10.9599], [8.2698, 2.9065, 12.2629], [11.9143, 2.9214, 12.288], [8.2216, 8.6925, 12.8816], [11.9094, 8.759, 12.8271], [10.0989, 7.6776, 13.8459], [13.7347, 7.711, 13.8937], [10.1455, 3.9993, 13.8157], [13.8593, 5.6013, 14.9818], [7.9036, 3.5994, 14.5179], [12.4311, 3.6078, 14.5419], [2.7509, 5.3568, 10.6511], [6.4241, 5.3506, 10.7194], [2.749, 1.8338, 10.9294], [6.4254, 1.862, 10.965], [0.9237, 2.8996, 12.2601], [4.5772, 2.9017, 12.2676], [0.8859, 8.6541, 12.8857], [4.6143, 8.6438, 12.8358], [2.7552, 7.6136, 13.8303], [6.4209, 7.6113, 13.9663], [2.7581, 4.0172, 13.7873], [6.4378, 5.4878, 14.9984], [0.5368, 3.5892, 14.5185], [4.9819, 3.5971, 14.526], [13.746, -3.9048, 10.6488], [17.4125, -3.9154, 10.716], [13.7457, 11.1066, 10.9229], [17.4097, -7.405, 10.9602], [11.9177, 12.1757, 12.2687], [15.5719, -6.3583, 12.2585], [11.8875, -0.5771, 12.8629], [15.5993, -0.5972, 12.8562], [13.7407, -1.6195, 13.8397], [17.3975, -1.6604, 13.9662], [13.7301, -5.2572, 13.7881], [17.4108, -3.7814, 14.9959], [11.5073, -5.6568, 14.5292], [15.9568, -5.6672, 14.5171], [6.4151, 14.6322, 10.6519], [10.0773, -3.9131, 10.7221], [6.3986, 11.0999, 10.9314], [10.0728, 11.1305, 10.9665], [4.5489, 12.2242, 12.3196], [8.2106, 12.1686, 12.2708], [4.582, -0.5089, 12.8434], [8.2806, -0.5561, 12.8684], [6.4086, -1.5744, 13.8455], [10.0825, -1.6297, 13.9769], [6.3917, 13.289, 13.7976], [10.0668, -3.7566, 14.9864], [4.4897, 12.3046, 14.8637], [8.63, 12.8722, 14.5168], [17.1064, 3.0253, 15.8214], [17.4147, 8.323, 10.8198], [2.7438, -0.946, 10.805], [15.5846, 5.8246, 12.6004], [0.9416, 15.1098, 12.6135], [17.3904, 1.2529, 13.6381], [2.8018, 10.4918, 13.5867], [10.0805, 8.3211, 10.8047], [13.7462, 8.3256, 10.7978], [8.3107, 5.7982, 12.6624], [11.9094, 5.8205, 12.6838], [10.1024, 1.285, 13.6014], [13.7467, 1.2981, 13.6102], [2.7473, 8.2961, 10.7935], [6.4186, 8.3129, 10.7888], [0.9516, 5.7781, 12.6465], [4.5531, 5.7778, 12.6443], [2.7432, 1.3003, 13.6214], [6.4302, 1.341, 13.6359], [13.7483, -0.9572, 10.7961], [17.4169, -0.9557, 10.7894], [11.9461, -3.4662, 12.6518], [15.5325, -3.4803, 12.6506], [13.7538, 10.5618, 13.6072], [17.408, -7.9233, 13.6356], [6.4179, -0.9399, 10.8049], [10.0825, -0.9445, 10.7944], [4.595, 15.0873, 12.6249], [8.1955, -3.4532, 12.6593], [6.3538, 10.5331, 13.6118], [10.0616, 10.6085, 13.6372], [16.4801, 5.6193, 15.5004]]}}}, {"form": 2, "energy, eV": {"r²SCAN": 0.22, "PBEsol": 0.14, "RPBE": 0.2}, "in r²SCAN": {"parts": [{"part": "Zr adatom", "height over the top": 0.51, "straight beneath": "no atom", "neighbours": {"Si": "2 at 2.58, 1 at 2.69, 2 at 2.74", "Zr": "1 at 3.10"}}], "other atoms far off any site, with that distance": [["Si", 1.66], ["Si", 1.36]], "its vibrations' entropy over form 1's, in k": 0.4, "its share of these defects at 300 °C": 0.02}}, {"form": 3, "energy, eV": {"r²SCAN": 0.36, "PBEsol": 0.47, "RPBE": 0.35}, "in r²SCAN": {"parts": [{"part": "Si vacancy", "site's depth under the top": 0.5}, {"part": "Si adatom", "height over the top": 0.82, "straight beneath": "Si, 8.1 down", "neighbours": {"Si": "1 at 2.37, 1 at 2.41", "Zr": "1 at 2.68, 1 at 2.82"}}, {"part": "Zr adatom", "height over the top": 0.51, "straight beneath": "no atom", "neighbours": {"Si": "1 at 2.62, 1 at 2.68, 1 at 2.69, 2 at 2.73", "Zr": "1 at 3.06"}}], "dumbbell": "Si and Zr share Si's site, 2.68 Å apart. Zr and Si share Si's site, 2.68 Å apart.", "the parts' distances from each other": [2.87, 3.81, 2.68], "other atoms far off any site, with that distance": [["Si", 1.61]]}}, {"form": 4, "energy, eV": {"r²SCAN": 0.54, "PBEsol": 0.68, "RPBE": 0.57}, "in r²SCAN": {"parts": [{"part": "Si vacancy", "site's depth under the top": 0.5}, {"part": "Si adatom", "height over the top": 0.83, "straight beneath": "Si, 8.1 down", "neighbours": {"Si": "1 at 2.37, 1 at 2.41", "Zr": "1 at 2.68, 1 at 2.82"}}, {"part": "Zr adatom", "height over the top": 0.51, "straight beneath": "no atom", "neighbours": {"Si": "1 at 2.63, 2 at 2.68, 1 at 2.71, 1 at 2.74", "Zr": "1 at 3.04"}}], "dumbbell": "Si and Zr share Si's site, 2.68 Å apart. Zr and Si share Si's site, 2.68 Å apart.", "the parts' distances from each other": [2.89, 3.86, 2.68]}}, {"form": 5, "energy, eV": {"r²SCAN": 0.62, "PBEsol": 0.33, "RPBE": 0.51}, "in r²SCAN": {"parts": [{"part": "Zr adatom", "height over the top": 0.42, "straight beneath": "Si, 4.8 down", "neighbours": {"Si": "1 at 2.53, 1 at 2.69, 1 at 2.79, 1 at 2.81, 1 at 2.87, 1 at 2.98", "Zr": "1 at 3.31"}}], "other atoms far off any site, with that distance": [["Si", 1.19], ["Si", 1.14]]}}, {"form": 6, "energy, eV": {"r²SCAN": 0.65, "PBEsol": 0.52, "RPBE": 0.64}, "in r²SCAN": {"parts": [{"part": "Zr adatom", "height over the top": 0.43, "straight beneath": "Si, 4.8 down", "neighbours": {"Si": "1 at 2.51, 2 at 2.71, 1 at 2.78, 1 at 2.97", "Zr": "1 at 3.23"}}], "other atoms far off any site, with that distance": [["Si", 0.61]]}}, {"form": 7, "energy, eV": {"r²SCAN": 0.7, "PBEsol": 0.64, "RPBE": 0.7}, "in r²SCAN": {"parts": [{"part": "Zr adatom", "height over the top": 0.46, "straight beneath": "no atom", "neighbours": {"Si": "1 at 2.57, 1 at 2.64, 1 at 2.68, 1 at 2.70", "Zr": "1 at 3.01"}}]}}, {"form": 8, "energy, eV": {"r²SCAN": 0.74, "PBEsol": 0.63, "RPBE": 0.67}, "in r²SCAN": {"parts": [{"part": "Zr on Si's site", "site's depth under the top": 0.0}, {"part": "Si adatom", "height over the top": -1.61, "straight beneath": "no atom", "neighbours": {"Si": "2 at 2.42, 2 at 2.51, 1 at 3.05", "Zr": "1 at 2.51, 1 at 2.68, 2 at 2.74"}}], "the parts' distances from each other, from an antisite's lattice site": [2.22], "other atoms far off any site, with that distance": [["Si", 0.69], ["Si", 0.69]]}}, {"form": 9, "energy, eV": {"r²SCAN": 0.78, "PBEsol": 0.72, "RPBE": 0.75}, "in r²SCAN": {"parts": [{"part": "Zr adatom", "height over the top": 0.34, "straight beneath": "Zr, 2.9 down", "neighbours": {"Si": "1 at 2.71, 1 at 2.74, 1 at 2.75, 1 at 2.83, 1 at 2.87", "Zr": "1 at 2.87"}}], "other atoms far off any site, with that distance": [["Si", 1.29], ["Si", 1.26]]}}, {"form": 10, "energy, eV": {"r²SCAN": 0.83, "PBEsol": 0.81, "RPBE": 0.77}, "in r²SCAN": {"parts": [{"part": "Zr adatom", "height over the top": 0.51, "straight beneath": "no atom", "neighbours": {"Si": "1 at 2.60, 1 at 2.66, 1 at 2.70, 1 at 2.84, 1 at 3.15", "Zr": "1 at 3.02"}}], "other atoms far off any site, with that distance": [["Si", 1.43], ["Si", 1.21]]}}, {"form": 11, "energy, eV": {"r²SCAN": 0.87, "PBEsol": 0.79, "RPBE": 0.76}, "in r²SCAN": {"parts": [{"part": "Zr on Si's site", "site's depth under the top": 0.0}, {"part": "Si adatom", "height over the top": -1.32, "straight beneath": "no atom", "neighbours": {"Si": "1 at 2.45, 1 at 2.49, 1 at 2.52, 1 at 2.56", "Zr": "1 at 2.53, 1 at 2.71, 1 at 2.86, 1 at 2.90"}}], "the parts' distances from each other, from an antisite's lattice site": [2.06], "other atoms far off any site, with that distance": [["Si", 1.5], ["Si", 1.07], ["Zr", 0.93]]}}, {"form": 12, "energy, eV": {"r²SCAN": 1.06, "PBEsol": 0.95, "RPBE": 1.04}, "in r²SCAN": {"parts": [{"part": "Zr adatom", "height over the top": 0.44, "straight beneath": "Si, 8.9 down", "neighbours": {"Si": "1 at 2.53, 1 at 2.57, 1 at 2.73, 1 at 2.75"}, "moment": 0.54}]}}, {"form": 13, "energy, eV": {"r²SCAN": 1.2, "PBEsol": 1.17, "RPBE": 1.13}, "in r²SCAN": {"parts": [{"part": "Si vacancy", "site's depth under the top": 0.5}, {"part": "Si adatom", "height over the top": 0.66, "straight beneath": "no atom", "neighbours": {"Si": "1 at 2.45", "Zr": "1 at 2.61, 1 at 2.76, 1 at 2.83"}}, {"part": "Zr adatom", "height over the top": 0.45, "straight beneath": "Si, 2.7 down", "neighbours": {"Si": "1 at 2.61, 1 at 2.64, 1 at 2.65, 1 at 2.74, 1 at 3.20", "Zr": "1 at 3.19"}}], "the parts' distances from each other": [2.16, 4.49, 2.61], "other atoms far off any site, with that distance": [["Si", 1.03]]}}, {"form": 14, "energy, eV": {"r²SCAN": 1.79, "PBEsol": 2.01, "RPBE": 1.73}, "in r²SCAN": {"parts": [{"part": "Si vacancy", "site's depth under the top": 0.5}, {"part": "Si adatom", "height over the top": 0.58, "straight beneath": "no atom", "neighbours": {"Zr": "1 at 2.49, 1 at 2.62, 1 at 2.86", "Si": "1 at 2.51"}}, {"part": "Zr adatom", "height over the top": 0.95, "straight beneath": "no atom", "neighbours": {"Si": "2 at 2.49, 1 at 2.68, 1 at 2.73"}}], "dumbbell": "Si and Zr share Si's site, 2.49 Å apart. Zr and Si share Si's site, 2.49 Å apart.", "the parts' distances from each other": [2.18, 1.54, 2.49], "other atoms far off any site, with that distance": [["Si", 0.76]]}}, {"form": 15, "energy, eV": {"r²SCAN": 1.81, "PBEsol": 1.82, "RPBE": 1.62}, "in r²SCAN": {"parts": [{"part": "Si vacancy", "site's depth under the top": 0.0}, {"part": "Si adatom", "height over the top": 0.52, "straight beneath": "no atom", "neighbours": {"Zr": "1 at 2.48, 1 at 2.66, 1 at 2.81", "Si": "1 at 2.53, 1 at 2.92"}}, {"part": "Zr adatom", "height over the top": 1.49, "straight beneath": "Si, 8.8 down", "neighbours": {"Si": "1 at 2.48, 1 at 2.53, 1 at 2.54"}, "moment": 0.35}], "the parts' distances from each other": [4.01, 3.06, 2.48], "other atoms far off any site, with that distance": [["Si", 0.77]]}}, {"form": 16, "energy, eV": {"r²SCAN": 2.1, "PBEsol": 2.2, "RPBE": 2.05}, "in r²SCAN": {"parts": [{"part": "Zr adatom", "height over the top": 1.05, "straight beneath": "Si, 8.3 down", "neighbours": {"Si": "1 at 2.57, 2 at 2.68", "Zr": "1 at 3.03"}, "moment": 1.32}]}}, {"form": 17, "energy, eV": {"r²SCAN": 2.18, "PBEsol": 2.29, "RPBE": 2.13}, "in r²SCAN": {"parts": [{"part": "Zr adatom", "height over the top": 1.43, "straight beneath": "Si, 8.7 down", "neighbours": {"Si": "2 at 2.49, 1 at 2.65"}, "moment": 0.87}]}}], "hops, with energies likewise": [{"hop": 1, "from form": 4, "to form": 3, "moves": ["Si goes 1.5 Å, from Si's site to off the sites"], "saddle, eV": {"r²SCAN": 0.67, "PBEsol": 0.77, "RPBE": 0.65}}, {"hop": 2, "from form": 2, "to form": 5, "moves": ["Si goes 1.58 Å, from off the sites to Si's site", "Si goes 1.58 Å, from off the sites to Si's site", "Si goes 1.01 Å"], "saddle, eV": {"r²SCAN": 0.8, "PBEsol": 0.59, "RPBE": 0.72}, "note": "To within 0.15 Å, its saddle is also that of hop 3, and they share its rate in the diffusion."}, {"hop": 3, "from form": 5, "to form": 2, "moves": ["Si goes 1.88 Å, from Si's site to off the sites", "Si goes 1.73 Å, from off the sites to Si's site", "Si goes 1.18 Å"], "saddle, eV": {"r²SCAN": 0.8, "PBEsol": 0.59, "RPBE": 0.72}, "note": "To within 0.15 Å, its saddle is also that of hop 2, and they share its rate in the diffusion."}, {"hop": 4, "from form": 10, "to form": 6, "moves": ["Si goes 1.41 Å, from off the sites to Si's site", "Zr goes 0.94 Å", "Si goes 0.82 Å"], "saddle, eV": {"r²SCAN": 0.88, "PBEsol": 0.79, "RPBE": 0.81}, "note": "To within 0.15 Å, its saddle is also that of hop 5, and they share its rate in the diffusion."}, {"hop": 5, "from form": 6, "to form": 10, "moves": ["Si goes 1.71 Å, from Si's site to off the sites", "Zr goes 1.62 Å", "Si goes 1.08 Å, from Si's site to off the sites"], "saddle, eV": {"r²SCAN": 0.88, "PBEsol": 0.79, "RPBE": 0.81}, "note": "To within 0.15 Å, its saddle is also that of hop 4, and they share its rate in the diffusion."}, {"hop": 6, "from form": 11, "to form": 8, "moves": ["Si goes 1.56 Å, from off the sites to Si's site"], "saddle, eV": {"r²SCAN": 0.88, "PBEsol": 0.8, "RPBE": 0.78}}, {"hop": 7, "from form": 5, "to form": 3, "moves": ["Si goes 2.37 Å, from Si's site to off the sites"], "saddle, eV": {"r²SCAN": 0.9, "PBEsol": 0.63, "RPBE": 0.73}}, {"hop": 8, "from form": 9, "to form": 8, "moves": ["Zr goes 2.01 Å, from off the sites to Si's site"], "saddle, eV": {"r²SCAN": 1.06, "PBEsol": 0.91, "RPBE": 0.94}}, {"hop": 9, "from form": 10, "to form": 11, "moves": ["Si goes 1.86 Å, from Si's site to off the sites", "Zr goes 1.62 Å"], "saddle, eV": {"r²SCAN": 1.18, "PBEsol": 1.0, "RPBE": 1.03}, "r²SCAN Vineyard prefactor from form 1, THz": 170.0}, {"hop": 10, "from form": 9, "to form": 6, "moves": ["Si goes 1.95 Å, from off the sites to Si's site", "Zr goes 1.52 Å", "Si goes 1.03 Å, from off the sites to Si's site"], "saddle, eV": {"r²SCAN": 1.21, "PBEsol": 1.04, "RPBE": 1.14}, "r²SCAN Vineyard prefactor from form 1, THz": 110.0, "note": "To within 0.15 Å, its saddle is also that of hop 11, and they share its rate in the diffusion."}, {"hop": 11, "from form": 6, "to form": 9, "moves": ["Zr goes 2.17 Å", "Si goes 1.81 Å, from Si's site to off the sites", "Si goes 1.09 Å, from Si's site to off the sites"], "saddle, eV": {"r²SCAN": 1.21, "PBEsol": 1.04, "RPBE": 1.14}, "r²SCAN Vineyard prefactor from form 1, THz": 110.0, "note": "To within 0.15 Å, its saddle is also that of hop 10, and they share its rate in the diffusion."}, {"hop": 12, "from form": 9, "to form": 2, "moves": ["Zr goes 2.52 Å", "Si goes 1.77 Å"], "saddle, eV": {"r²SCAN": 1.23, "PBEsol": 1.14, "RPBE": 1.13}, "r²SCAN Vineyard prefactor from form 1, THz": 70.0}, {"hop": 13, "from form": 4, "to form": 5, "moves": ["Si goes 2.68 Å, from off the sites to Si's site", "Zr goes 1.11 Å", "Si goes 1.07 Å, from Si's site to off the sites", "Si goes 1.02 Å, from Si's site to off the sites"], "saddle, eV": {"r²SCAN": 1.31, "PBEsol": 1.24, "RPBE": 1.23}}, {"hop": 14, "from form": 12, "to form": 7, "moves": ["Zr goes 2.62 Å"], "saddle, eV": {"r²SCAN": 1.59, "PBEsol": 1.51, "RPBE": 1.55}}, {"hop": 15, "from form": 13, "to form": 12, "moves": ["Si goes 2.19 Å, from off the sites to Si's site", "Si goes 1.02 Å, from off the sites to Si's site"], "saddle, eV": {"r²SCAN": 1.75, "PBEsol": 1.52, "RPBE": 1.63}}, {"hop": 16, "from form": 5, "to form": 14, "moves": ["Zr goes 3.2 Å", "Si goes 1.76 Å, from Si's site to off the sites", "Si goes 1.38 Å, from off the sites to Si's site", "Si goes 0.96 Å, from off the sites to Si's site", "Si goes 1.14 Å"], "saddle, eV": {"r²SCAN": 2.23, "PBEsol": 2.4, "RPBE": 2.12}}, {"hop": 17, "from form": 7, "to form": 16, "moves": ["Zr goes 2.75 Å"], "saddle, eV": {"r²SCAN": 2.18, "PBEsol": 2.27, "RPBE": 2.14}, "note": "To within 0.15 Å, its saddle is also that of this hop in another orientation, and they share its rate in the diffusion."}, {"hop": 18, "from form": 14, "to form": 15, "moves": ["Si goes 2.13 Å, from Si's site to Si's site", "Zr goes 1.7 Å"], "saddle, eV": {"r²SCAN": 2.31, "PBEsol": 2.4, "RPBE": 2.14}}, {"hop": 19, "from form": 17, "to form": 15, "moves": ["Si goes 1.8 Å, from Si's site to off the sites", "Si goes 1.55 Å"], "saddle, eV": {"r²SCAN": 2.36, "PBEsol": 2.32, "RPBE": 2.16}}, {"hop": 20, "from form": 16, "to form": 12, "moves": ["Zr goes 4.71 Å"], "saddle, eV": {"r²SCAN": 2.95, "PBEsol": 3.0, "RPBE": 2.83}, "r²SCAN Vineyard prefactor from form 1, THz": 30.0}], "directions": {"along [001]": {"the hops in one period of r²SCAN's route, each in some orientation and sense": [9, 6, 6, 9, 4, 5], "limiting hop": {"r²SCAN": 9, "PBEsol": 9, "RPBE": 9}, "migration barrier, eV": {"r²SCAN": 1.18, "PBEsol": 1.0, "RPBE": 1.03, "spread": "0.18 eV, or 17% of their mean size"}, "form 1 isn't on this route, whose barrier from its own lowest form is, in eV": {"r²SCAN": 0.53, "PBEsol": 0.47, "RPBE": 0.4}, "each method's limiting saddle over the plain Zr adatom on (130), eV": {"r²SCAN": 0.96, "PBEsol": 0.86, "RPBE": 0.83}, "activation energy, with its formation, eV": {"r²SCAN": 3.18, "PBEsol": 2.85, "RPBE": 2.78, "spread": "0.40 eV, or 14% of their mean size"}, "rates": {"r²SCAN unstable mode, i THz": 3.2, "r²SCAN Vineyard prefactor from form 1, in the fixed cell, THz": 170.0, "log10 of the passages over one such saddle each way, per second, over the number of defects in the lowest form": {"100 °C": {"r²SCAN": -1.7, "PBEsol": 0.8, "RPBE": 0.3, "spread": 2.5}, "300 °C": {"r²SCAN": 3.9, "PBEsol": 5.5, "RPBE": 5.2, "spread": 1.6}, "400 °C": {"r²SCAN": 5.4, "PBEsol": 6.8, "RPBE": 6.5, "spread": 1.4}}}, "log10 of the defect's own diffusion coefficient at 300 °C, in cm²/s": {"r²SCAN": -10.9, "PBEsol": -9.4, "RPBE": -9.7}, "log10 of δD, in cm³/s": {"100 °C": {"r²SCAN": -51.0, "PBEsol": -46.7, "RPBE": -45.7, "spread": 5.3}, "300 °C": {"r²SCAN": -36.0, "PBEsol": -33.2, "RPBE": -32.6, "spread": 3.4}, "400 °C": {"r²SCAN": -31.8, "PBEsol": -29.5, "RPBE": -28.9, "spread": 2.9}}, "limiting saddle, in r²SCAN": {"moving atoms": [{"element": "Si", "off the straight line": 0.31, "neighbours": {"Si": "1 at 2.48, 1 at 2.68, 1 at 2.92", "Zr": "1 at 2.70, 1 at 2.77"}, "Bader charge": -0.41}, {"element": "Zr", "off the straight line": 0.1, "neighbours": {"Si": "1 at 2.66, 1 at 2.68, 1 at 2.70, 1 at 2.81, 1 at 2.86, 1 at 3.30", "Zr": "1 at 3.00"}, "Bader charge": 1.23}], "structure": {"elements, in order": "Si60Zr30Si70Zr31", "positions": [[15.5822, 7.8462, 6.5], [0.9166, 17.1116, 6.5], [15.5822, 4.3774, 6.7831], [0.9166, 13.6428, 6.7831], [17.4154, 3.1448, 7.7004], [2.7498, 12.4102, 7.7004], [17.4154, 8.9414, 7.9835], [2.7498, -0.324, 7.9835], [15.5822, 0.7825, 9.4584], [0.9166, 10.0479, 9.4584], [15.5822, 6.5791, 9.7415], [0.9166, 15.8445, 9.7415], [8.2494, 7.8462, 6.5], [11.9158, 7.8462, 6.5], [8.2494, 4.3774, 6.7831], [11.9158, 4.3774, 6.7831], [10.0826, 3.1448, 7.7004], [13.749, 3.1448, 7.7004], [10.0826, 8.9414, 7.9835], [13.749, 8.9414, 7.9835], [8.2494, 0.7825, 9.4584], [11.9158, 0.7825, 9.4584], [8.2494, 6.5791, 9.7415], [11.9158, 6.5791, 9.7415], [0.9166, 7.8462, 6.5], [4.583, 7.8462, 6.5], [0.9166, 4.3774, 6.7831], [4.583, 4.3774, 6.7831], [2.7498, 3.1448, 7.7004], [6.4162, 3.1448, 7.7004], [2.7498, 8.9414, 7.9835], [6.4162, 8.9414, 7.9835], [0.9166, 0.7825, 9.4584], [4.583, 0.7825, 9.4584], [0.9166, 6.5791, 9.7415], [4.583, 6.5791, 9.7415], [11.9158, -1.4192, 6.5], [15.5822, -1.4192, 6.5], [11.9158, -4.888, 6.7831], [15.5822, -4.888, 6.7831], [13.749, -6.1206, 7.7004], [17.4154, -6.1206, 7.7004], [13.749, -0.324, 7.9835], [17.4154, -0.324, 7.9835], [11.9158, 10.0479, 9.4584], [15.5822, 10.0479, 9.4584], [11.9158, -2.6863, 9.7415], [15.5822, -2.6863, 9.7415], [4.583, -1.4192, 6.5], [8.2494, -1.4192, 6.5], [4.583, 13.6428, 6.7831], [8.2494, 13.6428, 6.7831], [6.4162, 12.4102, 7.7004], [10.0826, 12.4102, 7.7004], [6.4162, -0.324, 7.9835], [10.0826, -0.324, 7.9835], [4.583, 10.0479, 9.4584], [8.2494, 10.0479, 9.4584], [4.583, 15.8445, 9.7415], [8.2494, -2.6863, 9.7415], [15.5822, 1.3972, 6.7025], [0.9166, 10.6626, 6.7025], [17.4154, 6.125, 7.781], [2.7498, 15.3904, 7.781], [15.5822, 3.5989, 9.6609], [0.9166, 12.8643, 9.6609], [8.2494, 1.3972, 6.7025], [11.9158, 1.3972, 6.7025], [10.0826, 6.125, 7.781], [13.749, 6.125, 7.781], [8.2494, 3.5989, 9.6609], [11.9158, 3.5989, 9.6609], [0.9166, 1.3972, 6.7025], [4.583, 1.3972, 6.7025], [2.7498, 6.125, 7.781], [6.4162, 6.125, 7.781], [0.9166, 3.5989, 9.6609], [4.583, 3.5989, 9.6609], [11.9158, 10.6626, 6.7025], [15.5822, -7.8682, 6.7025], [13.749, -3.1404, 7.781], [17.4154, -3.1404, 7.781], [11.9158, -5.6665, 9.6609], [15.5822, -5.6665, 9.6609], [4.583, 10.6626, 6.7025], [8.2494, 10.6626, 6.7025], [6.4162, -3.1404, 7.781], [10.0826, -3.1404, 7.781], [4.583, 12.8643, 9.6609], [8.2494, 12.8643, 9.6609], [17.4159, 5.36, 10.6536], [2.7523, 14.6184, 10.7231], [17.4179, 1.8384, 10.9264], [2.7548, 11.1246, 10.9689], [15.5935, 2.9065, 12.2688], [0.9118, 12.1697, 12.2632], [15.541, 8.6661, 12.8346], [0.9368, 17.9642, 12.8837], [17.4027, 7.6371, 13.8293], [2.7574, 16.9021, 13.9572], [17.4131, 4.0075, 13.7898], [2.7655, 14.7727, 14.987], [15.1816, 3.6107, 14.5234], [1.3116, 12.8738, 14.5167], [10.0799, 5.361, 10.6535], [13.7445, 5.3514, 10.7205], [10.0879, 1.8323, 10.9297], [13.7488, 1.8583, 10.969], [8.2635, 2.8979, 12.2792], [11.9126, 2.8995, 12.262], [8.2275, 8.7017, 12.8837], [11.9542, 8.707, 12.8711], [10.0915, 7.6609, 13.8377], [13.7477, 7.6326, 13.9749], [10.0487, 3.9939, 13.8023], [13.7309, 5.5032, 14.9872], [7.8094, 3.6155, 14.5331], [12.2855, 3.5956, 14.5192], [2.7581, 5.3577, 10.6417], [6.4107, 5.3541, 10.7234], [2.7214, 1.8582, 10.9579], [6.4202, 1.8568, 10.9691], [0.8923, 2.9511, 12.4542], [4.5603, 2.9082, 12.2441], [0.8862, 8.7172, 12.905], [4.609, 8.7019, 12.8707], [2.7455, 7.6761, 13.8647], [6.4063, 7.6106, 13.9599], [2.5156, 4.0781, 13.954], [6.324, 5.4635, 14.9683], [0.3178, 5.5145, 15.2382], [4.799, 3.5642, 14.4919], [13.73, -3.9099, 10.6331], [17.428, -3.909, 10.6289], [13.7654, 11.1161, 10.9506], [17.4138, -7.4172, 10.9403], [11.911, 12.1516, 12.2228], [15.5367, -6.2909, 12.3022], [11.9302, -0.6167, 12.9472], [15.6151, -0.5196, 12.8662], [13.84, -1.6268, 13.9586], [17.4375, -1.737, 13.9516], [14.0949, -5.211, 14.0218], [17.31, -5.2285, 13.7683], [11.7607, -5.7137, 14.4558], [15.825, -6.3509, 15.39], [6.4198, 14.6276, 10.6547], [10.0878, -3.9121, 10.7206], [6.4208, 11.1031, 10.9265], [10.0833, 11.1151, 10.9715], [4.5984, 12.1703, 12.2647], [8.2465, 12.1644, 12.2764], [4.5679, -0.5665, 12.8657], [8.279, -0.5655, 12.8904], [6.4175, -1.6163, 13.8428], [10.0938, -1.6711, 13.9719], [6.4484, 13.2662, 13.8057], [10.1953, -3.8326, 14.9506], [4.2122, 12.8706, 14.5236], [8.6816, 12.875, 14.5341], [17.4145, 8.3066, 10.7971], [2.7504, -0.9386, 10.803], [15.6177, 5.789, 12.6506], [0.8759, 15.0645, 12.6548], [17.4279, 1.2955, 13.6144], [2.756, 10.6029, 13.6415], [10.0829, 8.315, 10.8073], [13.7445, 8.3183, 10.7833], [8.2824, 5.798, 12.6566], [11.8637, 5.7949, 12.6598], [10.1077, 1.2707, 13.6117], [13.756, 1.333, 13.6459], [2.7461, 8.3259, 10.8104], [6.4174, 8.3188, 10.8056], [0.9576, 5.854, 12.566], [4.5057, 5.7978, 12.6573], [2.7741, 1.2872, 13.6233], [6.4019, 1.3282, 13.6409], [13.7526, -0.9405, 10.8284], [17.4183, -0.9465, 10.8207], [11.9713, -3.4763, 12.6398], [15.5599, -3.3943, 12.4895], [13.8129, 10.5676, 13.6581], [17.3208, -8.0078, 13.6116], [6.4203, -0.9484, 10.8077], [10.0952, -0.9501, 10.8221], [4.6352, 15.0592, 12.656], [8.2243, -3.4686, 12.6561], [6.4148, 10.5447, 13.6091], [10.1067, 10.5872, 13.6408], [-2.3719, 5.593, 15.4504]]}}}, "across [001]": {"the hops in one period of r²SCAN's route, each in some orientation and sense": [20, 14, 17], "limiting hop": {"r²SCAN": 20, "PBEsol": 20, "RPBE": 20}, "migration barrier, eV": {"r²SCAN": 2.95, "PBEsol": 3.0, "RPBE": 2.83, "spread": "0.17 eV, or 6% of their mean size"}, "form 1 isn't on this route, whose barrier from its own lowest form is, in eV": {"r²SCAN": 2.25, "PBEsol": 2.35, "RPBE": 2.12}, "each method's limiting saddle over the plain Zr adatom on (130), eV": {"r²SCAN": 2.73, "PBEsol": 2.86, "RPBE": 2.62}, "activation energy, with its formation, eV": {"r²SCAN": 4.95, "PBEsol": 4.85, "RPBE": 4.57, "spread": "0.38 eV, or 8% of their mean size"}, "rates": {"r²SCAN unstable mode, i THz": 0.8, "r²SCAN Vineyard prefactor from form 1, in the fixed cell, THz": 30.0, "log10 of the passages over one such saddle each way, per second, over the number of defects in the lowest form": {"100 °C": {"r²SCAN": -26.4, "PBEsol": -27.0, "RPBE": -24.7, "spread": 2.3}, "300 °C": {"r²SCAN": -12.5, "PBEsol": -12.9, "RPBE": -11.4, "spread": 1.5}, "400 °C": {"r²SCAN": -8.6, "PBEsol": -9.0, "RPBE": -7.7, "spread": 1.3}}}, "log10 of the defect's own diffusion coefficient at 300 °C, in cm²/s": {"r²SCAN": -26.5, "PBEsol": -27.0, "RPBE": -25.5}, "log10 of δD, in cm³/s": {"100 °C": {"r²SCAN": -75.0, "PBEsol": -73.7, "RPBE": -69.9, "spread": 5.1}, "300 °C": {"r²SCAN": -51.7, "PBEsol": -50.8, "RPBE": -48.4, "spread": 3.3}, "400 °C": {"r²SCAN": -45.2, "PBEsol": -44.5, "RPBE": -42.4, "spread": 2.8}}, "limiting saddle, in r²SCAN": {"moving atoms": [{"element": "Zr", "off the straight line": 0.99, "neighbours": {"Si": "1 at 2.58, 1 at 3.08", "Zr": "1 at 2.84, 1 at 3.05"}, "Bader charge": 0.62, "moment": 0.93}], "structure": {"elements, in order": "Si60Zr30Si70Zr31", "positions": [[15.5822, 7.8462, 6.5], [0.9166, 17.1116, 6.5], [15.5822, 4.3774, 6.7831], [0.9166, 13.6428, 6.7831], [17.4154, 3.1448, 7.7004], [2.7498, 12.4102, 7.7004], [17.4154, 8.9414, 7.9835], [2.7498, -0.324, 7.9835], [15.5822, 0.7825, 9.4584], [0.9166, 10.0479, 9.4584], [15.5822, 6.5791, 9.7415], [0.9166, 15.8445, 9.7415], [8.2494, 7.8462, 6.5], [11.9158, 7.8462, 6.5], [8.2494, 4.3774, 6.7831], [11.9158, 4.3774, 6.7831], [10.0826, 3.1448, 7.7004], [13.749, 3.1448, 7.7004], [10.0826, 8.9414, 7.9835], [13.749, 8.9414, 7.9835], [8.2494, 0.7825, 9.4584], [11.9158, 0.7825, 9.4584], [8.2494, 6.5791, 9.7415], [11.9158, 6.5791, 9.7415], [0.9166, 7.8462, 6.5], [4.583, 7.8462, 6.5], [0.9166, 4.3774, 6.7831], [4.583, 4.3774, 6.7831], [2.7498, 3.1448, 7.7004], [6.4162, 3.1448, 7.7004], [2.7498, 8.9414, 7.9835], [6.4162, 8.9414, 7.9835], [0.9166, 0.7825, 9.4584], [4.583, 0.7825, 9.4584], [0.9166, 6.5791, 9.7415], [4.583, 6.5791, 9.7415], [11.9158, -1.4192, 6.5], [15.5822, -1.4192, 6.5], [11.9158, -4.888, 6.7831], [15.5822, -4.888, 6.7831], [13.749, -6.1206, 7.7004], [17.4154, -6.1206, 7.7004], [13.749, -0.324, 7.9835], [17.4154, -0.324, 7.9835], [11.9158, 10.0479, 9.4584], [15.5822, 10.0479, 9.4584], [11.9158, -2.6863, 9.7415], [15.5822, -2.6863, 9.7415], [4.583, -1.4192, 6.5], [8.2494, -1.4192, 6.5], [4.583, 13.6428, 6.7831], [8.2494, 13.6428, 6.7831], [6.4162, 12.4102, 7.7004], [10.0826, 12.4102, 7.7004], [6.4162, -0.324, 7.9835], [10.0826, -0.324, 7.9835], [4.583, 10.0479, 9.4584], [8.2494, 10.0479, 9.4584], [4.583, 15.8445, 9.7415], [8.2494, -2.6863, 9.7415], [15.5822, 1.3972, 6.7025], [0.9166, 10.6626, 6.7025], [17.4154, 6.125, 7.781], [2.7498, 15.3904, 7.781], [15.5822, 3.5989, 9.6609], [0.9166, 12.8643, 9.6609], [8.2494, 1.3972, 6.7025], [11.9158, 1.3972, 6.7025], [10.0826, 6.125, 7.781], [13.749, 6.125, 7.781], [8.2494, 3.5989, 9.6609], [11.9158, 3.5989, 9.6609], [0.9166, 1.3972, 6.7025], [4.583, 1.3972, 6.7025], [2.7498, 6.125, 7.781], [6.4162, 6.125, 7.781], [0.9166, 3.5989, 9.6609], [4.583, 3.5989, 9.6609], [11.9158, 10.6626, 6.7025], [15.5822, -7.8682, 6.7025], [13.749, -3.1404, 7.781], [17.4154, -3.1404, 7.781], [11.9158, -5.6665, 9.6609], [15.5822, -5.6665, 9.6609], [4.583, 10.6626, 6.7025], [8.2494, 10.6626, 6.7025], [6.4162, -3.1404, 7.781], [10.0826, -3.1404, 7.781], [4.583, 12.8643, 9.6609], [8.2494, 12.8643, 9.6609], [17.4185, 5.3588, 10.6497], [2.751, 14.616, 10.7146], [17.4144, 1.8317, 10.9208], [2.7465, 11.1163, 10.9599], [15.5936, 2.8939, 12.2619], [0.9052, 12.1594, 12.2639], [15.6158, 8.6211, 12.8652], [0.9522, 17.9454, 12.8718], [17.4525, 7.6086, 13.8572], [2.7611, 16.883, 13.9654], [17.4262, 3.9846, 13.7873], [2.7494, 14.7628, 15.0077], [15.2013, 3.5833, 14.5238], [1.3211, 12.8546, 14.5211], [10.083, 5.3635, 10.6571], [13.7485, 5.3511, 10.7232], [10.0817, 1.8411, 10.9215], [13.748, 1.8558, 10.965], [8.2548, 2.9085, 12.2611], [11.9072, 2.9107, 12.2701], [8.2169, 8.6937, 12.8855], [11.9471, 8.68, 12.879], [10.0856, 7.6754, 13.8797], [13.7666, 7.6219, 13.9743], [10.0937, 4.0037, 13.7964], [13.7772, 5.4992, 15.0077], [7.8645, 3.5963, 14.5197], [12.3254, 3.6123, 14.5264], [2.7487, 5.3612, 10.6536], [6.4173, 5.3524, 10.7242], [2.7508, 1.8357, 10.9207], [6.4139, 1.8575, 10.964], [0.9285, 2.8995, 12.2619], [4.5703, 2.9027, 12.265], [0.8887, 8.6881, 12.8757], [4.6096, 8.6905, 12.8793], [2.7482, 7.6507, 13.8457], [6.4147, 7.6155, 13.9707], [2.7397, 3.9955, 13.7948], [6.4161, 5.4892, 15.0017], [0.503, 3.5891, 14.5192], [4.968, 3.5988, 14.5249], [13.7488, -3.9065, 10.6601], [17.4096, -3.9125, 10.7284], [13.7469, 11.1052, 10.8912], [17.4228, -7.4167, 10.9603], [11.9533, 12.179, 12.3453], [15.6051, -6.3469, 12.2517], [11.9, -0.5368, 12.848], [15.6051, -0.5826, 12.8793], [13.7343, -1.5959, 13.8535], [17.4107, -1.6586, 13.9616], [13.6277, -5.3614, 13.9399], [17.3921, -3.7845, 15.0022], [11.2363, -5.3757, 14.5273], [15.9606, -5.7033, 14.5007], [6.4127, 14.6258, 10.6458], [10.0805, -3.9124, 10.7232], [6.4147, 11.1002, 10.9226], [10.0985, 11.1253, 10.9724], [4.5815, 12.165, 12.2588], [8.2276, 12.1874, 12.2675], [4.5559, -0.5643, 12.8707], [8.261, -0.5456, 12.8504], [6.4174, -1.5915, 13.847], [10.0735, -1.6079, 13.8877], [6.3847, 13.2656, 13.7558], [9.846, -3.6088, 15.1322], [4.1692, 12.8605, 14.5157], [8.5836, 12.8591, 14.543], [17.4251, 8.3056, 10.7991], [2.7523, -0.9471, 10.7949], [15.6362, 5.7721, 12.6531], [0.886, 15.0468, 12.6538], [17.413, 1.2691, 13.605], [2.7483, 10.5848, 13.6292], [10.0889, 8.3111, 10.8077], [13.7451, 8.3089, 10.7887], [8.2963, 5.8003, 12.6618], [11.874, 5.8072, 12.6608], [10.0732, 1.2873, 13.5995], [13.7536, 1.3315, 13.6347], [2.7494, 8.3126, 10.8073], [6.4183, 8.3208, 10.7998], [0.9547, 5.791, 12.6578], [4.5364, 5.7943, 12.6576], [2.7444, 1.2772, 13.6045], [6.4109, 1.3328, 13.6324], [13.7486, -0.9514, 10.8045], [17.415, -0.948, 10.7992], [11.9529, -3.4488, 12.6459], [15.5197, -3.4908, 12.6771], [13.8513, 10.47, 13.5213], [17.4359, -7.9666, 13.6253], [6.4127, -0.9496, 10.8019], [10.0816, -0.9399, 10.789], [4.6217, 15.0697, 12.6479], [8.182, -3.4495, 12.642], [6.4052, 10.554, 13.6089], [10.0802, 10.5987, 13.655], [-6.1065, 1.8505, 15.7584]]}}}}, "in a cell of 114 sites, which isn't used": {"effective formation energy, eV": {"r²SCAN": 2.03, "PBEsol": 1.88, "RPBE": 1.78}, "migration barrier, eV": {"along [001]": {"r²SCAN": 2.32, "PBEsol": 2.4, "RPBE": 2.13}, "across [001]": {"r²SCAN": 2.92, "PBEsol": 2.98, "RPBE": 2.8}}}, "for reference, copper's adatom on (111), calculated alike": {"migration barrier, eV": {"r²SCAN": 0.05, "PBEsol": 0.05, "RPBE": 0.05}, "activation energy, with its formation, eV": {"r²SCAN": 0.94, "PBEsol": 0.99, "RPBE": 0.75}}, "doubts": ["Some of these results are doubtful; see the notes after them."], "notes_on_the_results": {"doubts": ["The potential's search left paths untried or unsettled that might be lower.", "From r²SCAN with 114 sites to r²SCAN with the 190 that are used, its barrier along [001] goes from 2.32 to 1.18 eV. That may come from the cell, or from a form or route that one search missed.", "The search found other magnetic states, lower by up to 0.15 eV in r²SCAN, 0.05 eV in PBEsol and 0.08 eV in RPBE. Their energies are used, but their structures weren't relaxed again. r²SCAN tends to overstate metals' magnetism.", "In r²SCAN the Si adatom on (130) forms for under 0.15 eV, so in equilibrium this face wouldn't stay in this form."]}, "run_times": ["r²SCAN relaxation of the crystal, and its stresses in each functional, in the DFT code (6 atoms): 92 s on 16 vCPUs (AMD EPYC).", "r²SCAN relaxation of the clean face in the DFT code (38 atoms): 19 s on 16 vCPUs (Intel Xeon).", "r²SCAN relaxation, 31 runs (114 to 191 atoms): 10 to 26 s each on one H100.", "r²SCAN single point, with a search for lower electronic states, in the DFT code, 56 runs (114 to 191 atoms): 20 to 80 s each on one H100.", "PBEsol single point, with a search for lower electronic states, in the DFT code, 56 runs (114 to 191 atoms): 15 to 77 s each on one H100.", "RPBE single point, with a search for lower electronic states, in the DFT code, 56 runs (114 to 191 atoms): 15 to 79 s each on one H100.", "r²SCAN vibrations in the DFT code, 2 runs (114 to 190 atoms): 102 to 239 s each on one H100.", "search for forms and paths on a learned potential, 2 runs (115 to 191 atoms): 5,719 to 10,256 s each on 16 vCPUs (Intel Xeon, Intel Xeon 6975P-C).", "r²SCAN single points on proposed structures in the DFT code, 17 runs (115 to 191 atoms): 10 to 34 s each on one H100.", "r²SCAN climbing-image elastic band in the DFT code, 36 runs (115 to 191 atoms): 24 to 145 s each on one H100.", "r²SCAN vibrations, for some of the atoms, in the DFT code, 44 runs (115 to 191 atoms): 106 to 336 s each on one H100.", "search for forms and paths on a learned potential (191 atoms): 10,207 s on 32 vCPUs (AMD EPYC 9755)."]}